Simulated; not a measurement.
{"formula": "Ni3V2O8", "space_group": "Cmce", "property": "the elastic constants, and the bulk, shear and Young's moduli, in a hybrid", "method": {"name": "small strains in a hybrid, starting from the crystal as relaxed in r²SCAN0", "program": "dft", "run_in": "r²SCAN0", "as_run": ["The DFT code strained the relaxed crystal in r²SCAN0. Its stresses aren't corrected for its coarse k-mesh, since we make no such correction for a magnetic insulator."], "in_general": "The crystal is strained slightly along each independent direction, in the hybrid that relaxed it and its own magnetic order. Each cell's atoms are relaxed on a coarse k-mesh, and r²SCAN's change of stress on a fine one corrects for that, except in a magnetic or correlated insulator, or where a strain nearly closes r²SCAN's gap. The moduli are Hill's means at 0 K. The DFT code relaxes the crystal and each strained cell's atoms, and gives the stresses. Our own scripts combine them and fit the constants."}, "notes": ["The DFT code strained the relaxed crystal in r²SCAN0. Its stresses aren't corrected for its coarse k-mesh, since we make no such correction for a magnetic insulator."], "values": {"bulk_modulus_in_GPa": 151, "shear_modulus_in_GPa": 77, "Young's_modulus_in_GPa": 197}, "structure": {"cell": {"a": 5.896, "b": 11.327, "c": 8.187}, "sites": [["Ni", "4a", 0, 0, 0], ["Ni", "8e", 0.25, 0.1304, 0.25], ["V", "8f", 0, 0.1238, 0.619], ["O", "8f", 0, -0.0006, 0.2463], ["O", "8f", 0, 0.2496, 0.2285], ["O", "16g", 0.2315, 0.1186, 0.5003]], "relaxed_in": "r²SCAN0", "starting_structure": "a measured one from the Crystallography Open Database"}, "notes_on_the_results": {"notes": ["Elastic constants in GPa (atoms relaxed under strains of about 1%, x along a and y in the plane of a and b, averaged over magnetic domains): C₁₁ = 241, C₁₂ = 99.1, C₁₃ = 96.6, C₂₂ = 274, C₂₃ = 101, C₃₃ = 256, C₄₄ = 69.8, C₅₅ = 81.5, C₆₆ = 74.9.", "A polycrystal, by Hill's mean: bulk modulus 151 GPa, shear modulus 76.7 GPa, Young's modulus 197 GPa, Poisson's ratio 0.28."]}, "run_times": {"this_calculation": ["r²SCAN0 relaxation in a fixed cell for the elastic constants, 9 runs (26 atoms, 24 k-points, spin-polarised): from 96 s (5 steps) to 5.6 min (6 steps) on 16 vCPUs, summing to 26 min."]}}